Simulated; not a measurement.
{"formula": "BiNiSe", "space_group": "Pmn2_1", "property": "band gap", "method": {"name": "HSE06, without phonons or spin–orbit coupling", "program": "dft", "known_error": "In our tests HSE06 left no gap in two magnets that are measured to have one of about 1 eV or more."}, "notes": ["The calculation keeps the crystal's symmetry, so it could miss a gap that needs orbitals or charges to order, or atoms to pair."], "caution": "Some of these results are doubtful; see the notes after them.", "values": {"band_gap_eV": 0.0, "sizes_of_the_largest_moments_within_atomic_spheres_μB": {"Ni": 1.04}}, "structure": {"cell": {"a": 3.873, "b": 5.162, "c": 6.243}, "sites": [["Bi", "2a", 0, 0.0262, 0], ["Ni", "2a", 0, 0.2863, 0.3665], ["Se", "2a", 0, 0.4644, 0.7282]], "relaxed_in": "r²SCAN", "starting_structure": "a calculated one from the Alexandria database"}, "ground_state": {"method": "r²SCAN", "program": "dft", "energy_above_hull_meV_per_atom": 12, "band_gap_eV": 0.0, "band_gap_with_spin_orbit_eV": 0.0, "magnetic_order": "ferromagnetic"}, "notes_on_the_results": {"notes": ["It isn't counted as a half-metal in HSE06: the minority spin has a gap of 0.18 eV, but the Fermi level lies at or beyond its upper edge.", "HSE06's run for the gap ends with other moments than the ground state's: the net moment per formula unit goes from 0.39 to 0.99 μB.", "The remaining notes are on the crystal's structure and ground state.", "DFT often gives a metal weak moments that the real one lacks, so this one's may not be real."]}, "run_times": {"this_property": ["HSE06 single point with band energies, 2 runs (6 atoms, 180 k-points, bands at 9 k-points, spin-polarised): 64 to 71 s each on 16 vCPUs (AMD EPYC).", "PBEsol+U single point, 6 runs (6 atoms, 24 k-points, spin-polarised): 8 to 18 s each on 4 vCPUs (Intel Xeon), summing to 74 s.", "PBEsol+U search for the lowest filling of the orbitals (6 atoms, 24 k-points, spin-polarised, light settings): 13 s on 4 vCPUs (Intel Xeon).", "Together these used 42 vCPU-minutes."]}}